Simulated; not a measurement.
{"formula": "C8H6FNO", "space_group": "P2_1", "property": "band gap under pressure", "method": {"name": "r²SCAN+rVV10, from cells of slightly less and more volume with the shape and atoms relaxed, at 0 K", "program": "dft", "known_error": "In our tests of r²SCAN on nine mostly stiff crystals without moments, the gap's dE/d ln V was on average 1.0 eV from the measured one and its dE/dP 7 meV per GPa, though a soft crystal's error per GPa can be many times that."}, "notes": ["Its molecules, chains or layers are only weakly bound to one another, so the modulus, and any slope per GPa, is rough.", "The remaining notes are on the crystal's structure and ground state.", "In a crystal of molecules, the gap in r²SCAN+rVV10 was typically 35 to 45% narrower than by G₀W₀ in our tests."], "structure": {"cell": {"a": 4.287, "b": 7.026, "c": 10.886, "beta": 95.49}, "sites": [["C", "2a", 0.0139, 0, 0.329], ["C", "2a", 0.0714, 0.7978, 0.7844], ["C", "2a", 0.1189, 0.6791, 0.6847], ["C", "2a", 0.1115, 0.2367, 0.1251], ["C", "2a", 0.2029, 0.9394, 0.2393], ["C", "2a", 0.2409, 0.9806, 0.7672], ["C", "2a", 0.2456, 0.0573, 0.1407], ["C", "2a", 0.3989, 0.9461, 0.6499], ["H", "2a", 0.0258, 0.4102, 0.593], ["H", "2a", 0.0819, 0.1019, 0.752], ["H", "2a", 0.1533, 0.3229, 0.0457], ["H", "2a", 0.3224, 0.8037, 0.2484], ["H", "2a", 0.3898, 0.7074, 0.5313], ["H", "2a", 0.4137, 1.0179, 0.8434], ["O", "2a", 0.4262, 0.5563, 0.3985], ["N", "2a", 0.3127, 0.7708, 0.6073], ["F", "2a", 0.433, 0.9946, 0.0554]], "relaxed_in": "r²SCAN+rVV10", "starting_structure": "a measured one from the Crystallography Open Database"}, "values": {"gap_slope_with_pressure_meV_per_GPa": -188, "gap_slope_with_log_volume_eV": 2.34, "least_direct_gap_slope_with_log_volume_eV": 2.33, "hydrostatic_bulk_modulus_GPa": 12.5}, "ground_state": {"method": "r²SCAN+rVV10", "program": "dft", "energy_above_hull_meV_per_atom": 248, "band_gap_eV": 3.27, "magnetic_order": "none"}, "notes_on_the_results": {"notes": ["With 2% less and more volume (steps of 0.02 in ln V), and the shape and atoms relaxed, the pressure changes by +0.27 and −0.23 GPa, which is a bulk modulus of 12.5 GPa. Each 1% of volume changes a by 0.50%, b by 0.33% and c by 0.12%, and the angles too.", "The r²SCAN+rVV10 gap changes by −48 meV when squeezed and by +46 meV when stretched, so dE/d ln V is 2.34 eV and dE/dP is −187.7 meV per GPa.", "The least direct gap changes by −48 meV when squeezed and by +45 meV when stretched, so its dE/d ln V is 2.33 eV and its dE/dP is −186.5 meV per GPa.", "The remaining notes are on the crystal's structure and ground state.", "Its volume ends 6% smaller than in the measured structure from which it began. The calculation leaves out thermal and zero-point expansion."]}, "run_times": {"this_property": ["r²SCAN+rVV10 relaxation in a fixed cell, 9 runs (34 atoms, 126 k-points): from 14 s (1 step) to 97 s (8 steps) on 16 vCPUs, summing to 8.0 min.", "r²SCAN+rVV10 single point with band energies, 3 runs (34 atoms, 36 k-points, bands at 47 k-points): 10 to 15 s each on 16 vCPUs (AMD EPYC), summing to 36 s.", "Together these used 2.3 vCPU-hours."]}}